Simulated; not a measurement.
{"formula": "La2Au4InSi3", "space_group": "P-4m2", "property": "Mössbauer parameters", "of": {"nucleus": "197Au"}, "method": {"name": "r²SCAN", "program": "dft", "known_error": "Those of linear gold(I) were 11 to 38% too small, and those of square-planar gold(III) up to 1.9 mm/s off, most of all where the measured one is near zero."}, "notes": ["Spin–orbit coupling is left out, which can move the gradients at and beside Au and In. In our tests it moved some heavy elements' by next to nothing, and Bi's in Bi₂Se₃ by over half.", "The line was fitted to shifts from −1.47 to +2.45 mm/s, so one outside that range may be further off."], "structure": {"cell": {"a": 4.364, "c": 10.883}, "sites": [["La", "2g", 0, 0.5, 0.235], ["Au", "1a", 0, 0, 0], ["Au", "1b", 0.5, 0.5, 0], ["Au", "2g", 0, 0.5, 0.6491], ["In", "1c", 0.5, 0.5, 0.5], ["Si", "1d", 0, 0, 0.5], ["Si", "2g", 0, 0.5, 0.8731]], "relaxed_in": "r²SCAN", "starting_structure": "a calculated one from the Alexandria database"}, "values": {"sites": {"Au1": {"isomer_shift_mm_per_s": null, "quadrupole_splitting_mm_per_s": -1.82, "Vzz_1e21_V_per_m2": -17.1, "asymmetry": 0, "Vzz_axis": "along c"}, "Au2": {"isomer_shift_mm_per_s": null, "quadrupole_splitting_mm_per_s": -1.71, "Vzz_1e21_V_per_m2": -16.1, "asymmetry": 0, "Vzz_axis": "along c"}, "Au3": {"isomer_shift_mm_per_s": null, "quadrupole_splitting_mm_per_s": -1.22, "Vzz_1e21_V_per_m2": -10.9, "asymmetry": 0.56, "Vzz_axis": "along c (towards a neighbouring Si)"}}}, "ground_state": {"method": "r²SCAN", "program": "dft", "energy_above_hull_meV_per_atom": 24, "magnetic_order": "none"}, "notes_on_the_results": {"notes": ["The parameters are for atoms at rest. Velocities are for the γ ray of 77.3 keV. The splitting has the sign of eQVzz, for the ground level's tabulated quadrupole moment Q of +547 mb (Stone, IAEA, INDC(NDS)-0833, 2021). A site's number counts its element's sites in the structure's order.", "At Au1 the isomer shift comes out as +2.62 mm/s.", "At Au2 the isomer shift comes out as +2.62 mm/s.", "At Au3 the isomer shift comes out as +4.01 mm/s.", "By Löwdin's projections in the DFT code, Au1's d orbitals hold 9.56 electrons, and dxy + dx²−y² − (dxz + dyz)/2 − dz² is +0.04, with z along the axis of Vzz; Au2's d orbitals hold 9.56 electrons, and dxy + dx²−y² − (dxz + dyz)/2 − dz² is +0.03, with z along the axis of Vzz; Au3's d orbitals hold 9.54 electrons, and dxy + dx²−y² − (dxz + dyz)/2 − dz² is +0.03, with z along the axis of Vzz. These counts move charge from anions to cations, so they compare only between sites with like neighbours, and to about 0.03 electron. A positive imbalance makes Vzz more positive, but uneven p orbitals, which aren't counted, often outweigh it.", "The isomer shift is against a source in Pt, from the density at the nucleus by a straight line that is fitted to the measured shifts of 12 sites. It misses those by nearly a fifth of their range, so the shift isn't given as a value."]}, "run_times": {"this_property": ["r²SCAN single point with electric field gradients (10 atoms, 1,960 k-points): 4.7 min on 4 vCPUs (Intel Xeon).", "r²SCAN single point with electric field gradients on a coarser k-mesh as a check (10 atoms, 968 k-points): 89 s on 4 vCPUs (Intel Xeon).", "r²SCAN single point (10 atoms, 432 k-points): 42 s on 4 vCPUs (AMD EPYC).", "Together these used 27 vCPU-minutes."]}}